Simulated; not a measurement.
{"formula": "ErCoSi2", "space_group": "Cmcm", "property": "plasma frequency and Fermi velocity", "method": {"name": "r²SCAN", "program": "Our DFT code and BoltzTraP2 26.3.1", "known_error": "In our tests on 28 metals, its plasma frequencies missed the measured ones by 13% in the median and were mostly too high, most of all in the magnets Fe and FeSn, at 1.7 and 2.6 times the measured."}, "notes": ["BoltzTraP2 interpolated the bands from 264 irreducible k-points. The sums over the Fermi surface are at 300 K, without spin–orbit coupling. The plasma frequency is Drude's, unscreened. All electrons are taken to have one mean free path λ, which isn't calculated. Correlations that make electrons heavier are left out.", "The remaining notes are on the crystal's structure and ground state.", "Er is calculated as trivalent, with its 4f electrons held in the core, so their moment and levels are left out. Its PAW file is pslibrary's, regenerated with an added f projector that was set by agreement with VASP.", "r²SCAN puts the magnetic metals Cr, Fe and Co too low in energy beside many of their compounds, so one that has been made can seem unstable, most of all where that element is among its competing phases."], "structure": {"cell": {"a": 3.967, "b": 16.171, "c": 3.924}, "sites": [["Er", "4c", 0, 0.109, 0.25], ["Co", "4c", 0, 0.3218, 0.25], ["Si", "4c", 0, 0.4574, 0.25], ["Si", "4c", 0, 0.7501, 0.25]], "relaxed_in": "r²SCAN", "starting_structure": "a calculated one from the Materials Project"}, "values": {"plasma_frequency_eV": 4.78, "rms_fermi_velocity_1e5_m_per_s": 5.68, "resistivity_times_mean_free_path_1e-16_ohm_m2": 12.6, "lowest_plasma_frequency_eV": 2.76, "highest_plasma_frequency_eV": 5.91, "resistivity_times_mean_free_path_along_best_axis_1e-16_ohm_m2": 8.43, "resistivity_times_mean_free_path_along_worst_axis_1e-16_ohm_m2": 33.8}, "ground_state": {"method": "r²SCAN", "program": "our DFT code", "energy_above_hull_meV_per_atom": 2, "magnetic_order_without_4f_moments": "none"}, "notes_on_the_results": {"notes": ["The plasma frequency is 5.91 eV along c, 5.09 along a and 2.76 along b, with a root mean square of 4.78. On their own k-mesh, these sums have 0.43 states per eV and atom at the Fermi level.", "The resistivity times λ is 8.43 × 10⁻¹⁶ Ω m² along c, 11.1 along a and 33.8 along b, with a harmonic mean of 12.6."]}, "run_times": {"this_property": ["Our DFT code, r²SCAN single point with band energies (8 atoms, 384 k-points, bands at 112 k-points): 25 s on 4 vCPUs (AMD EPYC).", "Our DFT code, r²SCAN single point with band energies, 2 runs (8 atoms, 384 k-points): 8 s (bands at 264 k-points) and 13 s (bands at 320 k-points) on 16 vCPUs (AMD EPYC).", "BoltzTraP2, band interpolation and Boltzmann transport, 2 runs (8 atoms, 6 bands): 7 s (112 irreducible k-points) and 7 s (264 irreducible k-points) on 4 vCPUs (AMD EPYC).", "Together these used 8.2 vCPU-minutes."]}}